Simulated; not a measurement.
{"formula": "Ca8PdN4", "space_group": "F-43m", "property": "relaxed structure and formation energy", "method": {"name": "r²SCAN", "program": "dft", "known_error": "On compounds other than oxides and halides in our tests, it missed measured formation enthalpies by 0.06 eV per atom and volumes by 1.6% on average. Its competing phases and elements may have used any of our builds. Put on one zero, their energies agreed within 0.13 meV per atom in nine of ten, but about one magnetic run in fifty ended in another state."}, "notes": ["A learned potential took the relaxation's first steps, and DFT finished it. No distortion of lower symmetry was looked for, except any that an order of spins or orbitals brings, so the crystal may be unstable against one.", "The hull is built from a list of measured and predicted phases of these elements, in the same method. Most of those were relaxed by a learned potential and then loosely by DFT, which in a few left the potential's cell as it was.", "In our tests the cohesive energies of 22 transition metals missed by 0.4 eV per atom on average, and a compound carries its elements' errors in proportion.", "A label such as Ca1 counts that element's sites, in the structure's order.", "The formation energy is relative to fcc Ca, fcc Pd (ferromagnetic in r²SCAN, unlike the real metal; the moments lower that metal by about 10 meV per Pd atom) and N₂ molecules.", "Our list of phases has no other structure of this formula, so none was compared."], "caution": "Some of these results are doubtful; see the notes after them.", "values": {"formation_energy_eV_per_atom": -0.804, "energy_above_hull_meV_per_atom": 82, "cohesive_energy_eV_per_atom": 3.88, "band_gap_eV": 0.19, "gap_is_direct": false, "least_direct_gap_eV": 0.22, "density_g_per_cm3": 2.75, "volume_Å3_per_atom": 22.47, "magnetic_order": "none", "dimensions_of_bonding": 3, "is_polar": false, "nearest_neighbours_Å": {"Ca–N": 2.45, "Ca–Pd": 2.65}, "neighbours": {"Ca1": "3 N at 2.45 Å and 1 Pd at 2.65 Å [CaN₃, with angles of 100°]", "Ca2": "3 N at 2.46 Å [CaN₃, with angles of 97°]", "Pd": "4 Ca at 2.65 Å [tetrahedron]", "N": "6 Ca (3 at 2.45 and 3 at 2.46 Å) [NCa₆ octahedron, angles 79 to 99°]"}, "shortest_distances_of_other_pairs_Å": {"Ca–Ca": 3.12}, "lowest_mixture_of_other_formulas": [{"formula": "Ca2N", "space_group": "R-3m", "share_of_atoms": 0.692, "formation_energy_eV_per_atom": -0.897, "structure_is_from": "the Materials Project"}, {"formula": "Ca3N2", "space_group": "Ia-3", "share_of_atoms": 0.192, "formation_energy_eV_per_atom": -0.953, "structure_is_from": "the Materials Project"}, {"formula": "CaPd2", "space_group": "Fd-3m", "share_of_atoms": 0.115, "formation_energy_eV_per_atom": -0.716, "structure_is_from": "the Materials Project"}], "energy_above_that_mixture_meV_per_atom": 82}, "structure": {"cell": {"a": 10.533}, "sites": [["Ca", "16e", 0.1453, 0.1453, 0.1453], ["Ca", "16e", 0.6082, 0.6082, 0.6082], ["Pd", "4a", 0, 0, 0], ["N", "16e", 0.3761, 0.3761, 0.3761]], "relaxed_in": "r²SCAN", "before_relaxation": {"source": "a calculated one from the Alexandria database", "space_group": "F-43m", "cell": {"a": 10.604}, "sites": [["Ca", "16e", 0.1454, 0.1454, 0.1454], ["Ca", "16e", 0.6084, 0.6084, 0.6084], ["Pd", "4a", 0, 0, 0], ["N", "16e", 0.3763, 0.3763, 0.3763]]}}, "notes_on_the_results": {"notes": ["With a gap as narrow as this crystal's, r²SCAN can put the wrong valley lowest, as it does in Ge.", "Through its 3 N, each Ca shares edges with 3 Ca, and corners with 9 Ca (Ca–N–Ca 99 to 178°). That count leaves out Pd.", "No moments survive from a start with parallel spins.", "The band gap is indirect, from Γ to a point near k = (0.67, 0.67, 0.02). The least direct gap lies at Γ. Here k is in the reciprocal axes of the conventional cell.", "In r²SCAN, a gap as narrow as this crystal's is often half the real one, or less."]}, "run_times": {"relaxation_and_ground_state": ["The learned potential PET-MAD, first guess at the structure, which DFT may not use (13 atoms): 10 s on 4 vCPUs (AMD EPYC).", "r²SCAN single point, 5 runs (13 atoms): from 8 s (4×4×4 k-mesh, light settings) to 13 s (4×4×4 k-mesh, spin-polarised, light settings) on 4 vCPUs (AMD EPYC), summing to 55 s.", "r²SCAN relaxation (13 atoms, 4×4×4 k-mesh, 5 steps): 16 s on 4 vCPUs (AMD EPYC).", "r²SCAN single point with band energies, 3 runs (13 atoms, 5×5×5 k-mesh): from 16 s (bands at 13 k-points) to 18 s (bands at 32 k-points) on 4 vCPUs (AMD EPYC), summing to 50 s.", "Together these used 8.7 vCPU-minutes."]}}